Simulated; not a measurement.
{"formula": "Sc4Ag3Ga2", "space_group": "C2/m", "property": "Bader charges", "method": {"name": "r²SCAN, with Bader's analysis of the density", "program": "our DFT code", "known_error": "In our tests on over 100 crystals, our DFT code's and VASP's mean charges of an element differed by 0.01 e in the median, and by about 0.3 e at most, in perchlorates, where our DFT code's match a calculation with all the electrons."}, "notes": ["Sites are numbered by element in the order of the structure's list, and are given only where an element's atoms differ by 0.05 e or more.", "A Bader charge is not an oxidation state: in a salt it's usually smaller, and in an alloy it also counts how the atoms share the space.", "Our own script averages the atoms' charges, and gives any maximum of the density on a bond between two like atoms of a non-metal or metalloid to those atoms.", "Electrons between the atoms, as in an electride, count as an atom's unless the density has a maximum there.", "The remaining notes are on the crystal's structure and ground state.", "r²SCAN can give a metal moments that are too large, or that the real one lacks, and can choose the wrong order."], "values": {"mean_charges_e": {"Sc": 1.43, "Ag": -1.03, "Ga": -1.31}, "charges_of_unlike_sites_e": {"Sc1": 1.37, "Sc2": 1.49, "Ag1": -1.46, "Ag2": -0.82}, "mean_basin_volumes_Å3": {"Sc": 12.5, "Ag": 24.1, "Ga": 25.3}}, "structure": {"cell": {"a": 8.258, "b": 4.752, "c": 8.802, "beta": 90.45}, "sites": [["Sc", "4i", 0.0014, 0, 0.3268], ["Sc", "4i", 0.3339, 0, 0.1149], ["Ag", "2a", 0, 0, 0], ["Ag", "4i", 0.3336, 0, 0.4585], ["Ga", "4i", 0.3317, 0, 0.7746]], "relaxed_in": "r²SCAN", "starting_structure": "a calculated one from the Alexandria database"}, "ground_state": {"method": "r²SCAN", "program": "our DFT code", "energy_above_hull_meV_per_atom": 107, "magnetic_order": "antiferromagnetic"}, "notes_on_the_results": {"notes": ["The remaining notes are on the crystal's structure and ground state.", "The crystal's structure is within 0.1 Å of space group P-3m1."]}, "run_times": {"this_property": ["Our DFT code, r²SCAN single point with Bader charges (18 atoms, 270 k-points, spin-polarised): 1.7 min on 16 vCPUs (AMD EPYC)."]}}